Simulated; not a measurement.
{"step": "Si• + H₂S → Si–SH + H", "site": "a dangling bond on Si, backed by two Si and one O", "place": "0.6 Å into the Si from interface 2, the lower (001) face of Si under HfSiO₄", "stack": "HfSiO₄ on Si(001)", "series": ["a molecule that passivates one dangling bond and frees an H atom (at H120, a dangling bond on Si, backed by two Si and one O) in a stack of HfSiO₄ on Si(001), by the molecule", "the step X• + H₂S → X–SH + H (X is the site's own atom), at the dangling bonds in a stack of HfSiO₄ on Si(001)"], "model": "The clean cell has 234 atoms and is 10.9 × 10.9 Å in the plane. It repeats 17 Å of Si and 16 Å of amorphous HfSiO₄, with no vacuum. The cell is a periodic stack of 17 Å of Si(001), at its own r²SCAN lattice in the plane, and 16 Å of amorphous HfSiO₄, of about 5.5 g/cm³. The channel's two faces have 24 Si–O and 4 Si–H bonds, and 2 Si–Si between their own atoms. The film has just enough oxygen to close every shell. The learned potentials NEP89 and PET-MAD melted the film and cooled it over about 160 ps, with restraints that kept the faces' chosen bonds, the layers and a small dipole, and kept it from crystallising. It was chosen from several such quenches for a clean gap and a weak field in the channel, in r²SCAN. r²SCAN made and undid 24 defects in it, to let it settle, and relaxed its atoms and its period. A real interface has many local structures, and this is only one model.", "method": "Plane-wave PAW DFT in our DFT code, with waves that fade out about a cutoff of 510 eV and end at 561, the one k-point (¼, ¼, ¼) and 0.01 eV of Gaussian smearing. A model of springs sketched routes for this step, with its possible partners and the sides from which they meet. PET-MAD and another learned potential followed those, and proposed 8 routes. The meta-GGA r²SCAN took a single point at each one's top, and relaxed the ends of each, with all atoms free in a fixed lattice. It ran a climbing-image nudged elastic band of five inner images on 3 of them, and the one with about the lowest top is given, with a preference for the named bonds and for low ends. The screened hybrid HSE06 then relaxed that route's ends and band again. The values in the double range-separated hybrid HISS and the long-range corrected hybrid LC-ωPBE are single points on HSE06's structures. The values in r²SCAN+rVV10 and the GGA RPBE are single points on r²SCAN's structures. The periodic images of each stage's fitted dipole are removed by this study's own model of layered dielectrics. Every functional's start, top and end were solved with a search for lower electronic states. This is one step at one site of one model, and another mechanism can be lower. The energies have no vibrations, tunnelling or temperature.", "known_errors": "Against 10 measured activation energies of H₂'s reaction with dangling bonds and of the H's loss, with zero-point terms, HSE06 was 0.35 eV off on average (16% of their size). That missed our marks, but beat predicting no change between like cases. The others' mean misses were: HISS 0.36 eV (17%), r²SCAN 0.39 eV (18%). At the Si and Ge of a channel, its barriers counted from H₂ in the gas were on average 0.33 eV too low (21%), and its energies to free an H atom 0.48 eV too high (18%). Some of the measured barriers count from H₂ dissolved in the oxide, which could move that first error by 0.1 eV (6%) either way. Those are all in Si, SiGe, SiC or SiO₂, and no other material's, passivant's or step's energy was checked. In 162 cases drawn at random, a wider search from another seed found a top over 0.1 eV lower in r²SCAN for 11, by up to 1.05 eV (65% of its barrier). In 124 cases, VASP's r²SCAN barrier on the same structures differed by 0.01 eV on average (0.9%). A site alone was relaxed once from the clean stack's structure, with no search for lower forms. ", "notes": ["In HSE06 and r²SCAN the step between the relaxed ends differs from its name, as Si2–S235 is bonded at both ends.", "In HSE06 and r²SCAN the H that is given off ends bonded to Si12, and not as a free atom.", "In HSE06, HISS, r²SCAN, r²SCAN+rVV10 and RPBE the start has an electron in the stack's own bands, or on atoms further from the site. Its energy then may depend on this thin cell, so no barrier or reaction energy uses it.", "In LC-ωPBE the start has spin or a change of bonds elsewhere in the stack. Its energy then depends on this thin cell, so no barrier or reaction energy uses it."], "conventions": "The reaction energy is the end's less the start's. Each is this route's own local minimum, with the reactants or the products side by side, and their lowest form can lie well under it. Atoms keep their numbers in the clean stack, but for added ones and the site's own H, which follow those, and z runs across the layers. Each near atom is given in one periodic image, so a bond may cross the cell's edge. An IAO charge is an atom's charge in our DFT code's intrinsic atomic orbitals.", "bonds_in_HSE06": {"broken": ["Si12–Si23", "S235–H237"], "formed": ["Si12–H237"]}, "reverse_barrier_eV": {"HSE06": 0.87, "HISS": 1.04, "LC-ωPBE": 1.21, "r²SCAN": 0.88, "r²SCAN+rVV10": 0.89, "RPBE": 0.68}, "eV over the neutral dangling bond alone and H₂S in the gas": {"top": {"HSE06": 1.41, "HISS": 1.53, "LC-ωPBE": 1.77, "r²SCAN": 1.14, "r²SCAN+rVV10": 0.78, "RPBE": 1.94}, "end": {"HSE06": 0.53, "HISS": 0.49, "LC-ωPBE": 0.55, "r²SCAN": 0.25, "r²SCAN+rVV10": -0.11, "RPBE": 1.26}}, "paths": {"HSE06": {"distance_along_it_angstrom": [0.0, 0.72, 1.29, 1.85, 2.47, 3.09, 3.6], "uncorrected_energy_eV": [0.0, 0.0, 0.23, -0.14, -0.38, -0.59, -0.64], "lengths_angstrom": {"Si12–Si23": [2.36, 2.36, 2.44, 2.54, 2.57, 2.66, 2.78], "Si12–H237": [3.2, 2.72, 2.22, 1.63, 1.56, 1.56, 1.55], "S235–H237": [1.35, 1.35, 1.53, 2.16, 2.47, 2.59, 2.65]}}, "r²SCAN": {"distance_along_it_angstrom": [0.0, 0.63, 1.36, 2.22, 2.79, 3.38, 4.47], "uncorrected_energy_eV": [0.0, 0.01, 0.17, -0.35, -0.33, -0.45, -0.71], "lengths_angstrom": {"Si12–Si23": [2.36, 2.36, 2.45, 2.57, 2.71, 2.67, 2.74], "Si12–H237": [3.28, 2.82, 2.2, 1.57, 1.56, 1.56, 1.56], "S235–H237": [1.36, 1.35, 1.54, 2.46, 2.83, 2.65, 2.68]}}}, "hydrogen's_vibrations_in_r²SCAN": {"moving_atoms_with_all_others_held": ["H237"], "harmonic_modes_per_cm": {"start": [507, 832, 2437], "top": ["755i", 727, 750], "end": [597, 662, 1720]}, "zero_point_energy_to_add_eV": {"barrier": {"H": -0.143, "D": -0.101}, "reverse_barrier": {"H": -0.093, "D": -0.066}, "reaction_energy": {"H": -0.049, "D": -0.035}}}, "rates": {"about": "Estimates as (kT/h) exp(−barrier/kT), with any zero-point term above, and with no entropy or tunnelling. They are for atoms that already lie as at that end, so the supply of a reactant isn't in them. A barrier under 0.15 eV has none, nor has a path with no top between its ends, or an end that is held or that lies over a dip. The isotope ratio is from the harmonic partition functions of the modes above. An error of 0.1 eV is a factor of 18 at 125 °C, and of 6 at 400 °C.", "reverse at 125 °C": {"log10_per_second": {"HSE06": 3.1, "HISS": 0.9, "LC-ωPBE": -1.2, "r²SCAN": 3.0, "r²SCAN+rVV10": 2.8, "RPBE": 5.5}, "spread_in_decades": 6.7, "rate_over_that_with_D_for_every_moving_H": 2.3}, "reverse at 400 °C": {"log10_per_second": {"HSE06": 7.3, "HISS": 6.1, "LC-ωPBE": 4.8, "r²SCAN": 7.3, "r²SCAN+rVV10": 7.2, "RPBE": 8.8}, "spread_in_decades": 4.0, "rate_over_that_with_D_for_every_moving_H": 1.8}}, "electrons_in_HSE06": {"gap of Si, eV": 1.13, "start": {"iao_charges": {"S235": 0.1, "H236": 0.11, "H237": 0.16, "Si2": 0.72}, "hirshfeld_spins": {"Si28": 0.02, "Si25": 0.02, "Si26": 0.02, "Si27": 0.02}}, "top": {"iao_charges": {"S235": 0.04, "H236": 0.11, "H237": 0.01, "Si2": 0.71}, "hirshfeld_spins": {"S235": 0.15, "H237": 0.1, "Si12": 0.08, "Si23": 0.06}, "localised orbitals over the valence edge of Si": [{"eV": 1.16, "spin": "up", "filling": 1.0, "largest_shares": {"H237": 0.15, "S235": 0.11, "Si23": 0.07, "Si12": 0.05}}]}, "end": {"iao_charges": {"S235": -0.22, "H236": 0.11, "H237": -0.13, "Si2": 0.72}, "hirshfeld_spins": {"Si23": 0.33, "Si12": 0.1, "H237": 0.08, "Si5": 0.05}, "localised orbitals over the valence edge of Si": [{"eV": 0.77, "spin": "down", "filling": 0.0, "largest_shares": {"Si23": 0.28, "H237": 0.09, "Si12": 0.08, "Si5": 0.05}}]}}, "ends_in_HSE06": {"start": [{"atom": "S235", "bonds_angstrom": {"H237": 1.354, "H236": 1.373, "Si2": 2.28}, "bond_angles_degrees": [92.7, 94.3, 112.5]}, {"atom": "H236", "bonds_angstrom": {"S235": 1.373}}, {"atom": "H237", "bonds_angstrom": {"S235": 1.354}}, {"atom": "Si2", "bonds_angstrom": {"O117": 1.63, "S235": 2.28, "Si9": 2.294, "Si10": 2.304}, "bond_angles_degrees": [85.3, 107.7, 109.6, 110.3, 115.0, 125.9]}], "end": [{"atom": "S235", "bonds_angstrom": {"H236": 1.344, "Si2": 2.173}, "bond_angles_degrees": [94.4]}, {"atom": "H236", "bonds_angstrom": {"S235": 1.344}}, {"atom": "H237", "bonds_angstrom": {"Si12": 1.553}}, {"atom": "Si2", "bonds_angstrom": {"O117": 1.644, "S235": 2.173, "Si10": 2.293, "Si9": 2.32}, "bond_angles_degrees": [92.0, 104.0, 109.8, 114.4, 117.2, 120.0]}]}, "near_atoms_in_HSE06_angstrom": {"start": {"H237": [0.47, 0.38, -0.82], "S235": [0.51, 1.73, -0.65], "H236": [1.4, 1.67, 0.4], "Si12": [0.41, -1.88, 1.46], "Si5": [2.22, -1.19, 0.07], "O123": [1.66, -1.14, -1.48], "O210": [-0.66, 0.14, -2.59], "Si2": [-1.17, 2.49, 0.68], "Si18": [-0.93, -0.53, 2.86], "Si9": [-2.41, 0.85, 1.71], "O119": [-3.15, -0.64, -1.01], "Hf230": [-2.03, -1.36, -2.39], "Si13": [3.11, 0.71, 1.41], "Si4": [-0.91, -3.45, 0.3], "O122": [-1.77, -3.03, -1.04], "Si228": [0.09, 1.14, -3.64], "Si21": [1.8, 2.19, 2.8], "Hf145": [1.16, -1.66, -3.42], "O117": [-2.15, 3.41, -0.23], "Si10": [0.45, 3.78, 1.68], "O148": [0.19, 2.76, -3.35], "O180": [1.34, 0.28, -4.05], "Si23": [1.69, -3.25, 2.88], "O124": [3.98, 2.63, -1.11], "Si6": [4.69, 2.0, 0.23], "Si17": [-3.74, 2.36, 2.91], "O125": [1.74, 4.79, -1.49], "Si7": [1.37, 5.29, 0.03], "Si3": [-3.16, 4.71, 0.09], "Hf225": [1.5, 4.49, -3.41]}, "top, those over 0.1 Å from the start": {"H237": [0.0, 0.0, 0.0], "S235": [0.27, 1.39, -0.59], "H236": [1.26, 1.6, 0.32], "Si12": [0.37, -1.75, 1.31], "O123": [1.76, -1.16, -1.56], "O210": [-0.58, 0.0, -2.7]}, "end, those over 0.1 Å from the start": {"H237": [-0.51, -0.78, 0.05], "S235": [0.52, 1.54, -0.72], "H236": [1.28, 2.64, -0.71], "Si12": [0.19, -1.65, 1.13], "O123": [1.75, -1.25, -1.55], "O210": [-0.59, -0.09, -2.67], "Si2": [-1.06, 2.43, 0.48], "Si9": [-2.37, 0.9, 1.63], "O122": [-1.85, -3.12, -1.06], "Si228": [0.15, 1.11, -3.52]}}, "other_routes_in_r²SCAN": ["Its top lies 0.55 eV under the given one's, and in it Si2–Si10 also breaks, Si5–S235 also breaks, S235–H237 doesn't change as named and Si5–Si13 also forms.", "Its end relaxed to quite another structure.", "Its top lies 0.28 eV over the given one's."], "run_times": ["r²SCAN relaxation in our DFT code (234 atoms): 97 s on 16 vCPUs (AMD EPYC).", "r²SCAN single point with a search for lower states in our DFT code, 2 runs (233 to 234 atoms): 191 to 298 s each on 16 vCPUs (AMD EPYC).", "sketches of the reaction's routes from a model of springs: 3 s on 2 vCPUs (Intel Xeon).", "searches for saddles and their ends with a learned potential, and not DFT (236 atoms): 104 s on one shared H100.", "r²SCAN single point in our DFT code, 8 runs (236 atoms): 83 to 171 s each on 16 vCPUs (AMD EPYC, AMD EPYC 9755, Intel Xeon, Intel Xeon 6975P-C).", "r²SCAN relaxation of a reaction's end in our DFT code, 7 runs (233 to 236 atoms): 283 to 1,280 s each on 16 vCPUs (AMD EPYC, Intel Xeon).", "r²SCAN relaxation of a reaction's end in our DFT code, 13 runs (236 atoms): 15 to 33 s each on one H100.", "search of the reaction's routes with the learned potential PET-MAD (236 atoms): 991 s on 16 vCPUs (AMD EPYC).", "r²SCAN elastic band in our DFT code, 3 runs (236 atoms): 100 to 140 s each on one H100.", "r²SCAN single point with a search for lower states in our DFT code, 3 runs (236 atoms): 15 to 20 s each on one H100.", "HSE06 relaxation in our DFT code (234 atoms): 419 s on 16 vCPUs (AMD EPYC).", "HSE06 single point with a search for lower states in our DFT code, 2 runs (233 to 234 atoms): 42 to 46 s each on one H200.", "HSE06 relaxation of a reaction's end in our DFT code, 2 runs (236 atoms): 29 to 30 s each on one H100.", "HSE06 elastic band in our DFT code (236 atoms): 287 s on one H100.", "HSE06 single point with a search for lower states in our DFT code, 3 runs (236 atoms): 45 to 60 s each on one H100.", "HSE06 relaxation of a reaction's end in our DFT code (233 atoms): 31 s on one H200.", "HISS single point with a search for lower states in our DFT code, 5 runs (233 to 236 atoms): 57 to 94 s each on one H100.", "RPBE single point with a search for lower states in our DFT code, 3 runs (236 atoms): 13 to 16 s each on one H100.", "RPBE single point with a search for lower states in our DFT code, 2 runs (233 to 234 atoms): 123 to 269 s each on 16 vCPUs (AMD EPYC).", "r²SCAN+rVV10 single point with a search for lower states in our DFT code, 3 runs (236 atoms): 15 to 21 s each on one H100.", "r²SCAN+rVV10 single point with a search for lower states in our DFT code, 2 runs (233 to 234 atoms): 193 to 298 s each on 16 vCPUs (AMD EPYC).", "LC-ωPBE single point with a search for lower states in our DFT code, 3 runs (236 atoms): 111 to 210 s each on one H100.", "LC-ωPBE single point with a search for lower states in our DFT code, 2 runs (233 to 234 atoms): 92 to 99 s each on one H200.", "r²SCAN displacements of hydrogen in our DFT code, 3 runs (236 atoms): 552 to 686 s each on 16 vCPUs (AMD EPYC 9755, Intel Xeon 6975P-C)."]}